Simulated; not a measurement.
{"formula": "Sc2AlSn2", "space_group": "Immm", "property": "optical response and colour of a metal", "method": {"name": "r²SCAN", "program": "dft", "known_error": "In our tests on 21 metals, its reflectance near 633 nm missed the measured one by 4 percentage points in the median, but by 19 to 28 in copper, TiN and AuAl₂, and in an earlier test by 38 in VN."}, "notes": ["The spectrum is that of independent particles, without local fields or spin–orbit coupling. The free electrons' damping isn't calculated, but taken as 0.1 eV. The transitions between bands are smeared by 0.1 eV, and their lifetimes, which would smooth peaks and dips, are left out.", "A reflectance is a flat surface's at normal incidence, and the colour is that of its mirror reflection in daylight. They and ε are means over polarisations. The film is free-standing and has that mean ε, and the sunlight is AM1.5G. The sphere is far smaller than the wavelength, and a value for a range is a mean over photon energy.", "The lowest plasmon is taken as the first energy at which ε₁ rises through zero with an ε₂ under 2, or under 5 if that zero is sharp. The strongest peak of energy loss can lie far higher. Over 8 eV ε₁ often grazes zero, so the plasmon can be many eV wide, and another zero could have counted. Its energy hasn't been tested against measurement."], "values": {"unscreened_plasma_energy_of_free_electrons_eV": 4.41, "least_unscreened_plasma_energy_over_polarisations_eV": 2.82, "polarisation_of_plasmon_and_onset": "along b", "lowest_plasmon_eV": 13.96, "interband_onset_eV": null, "reflectance_percent": {"450 nm": 48, "550 nm": 50, "633 nm": 54, "650 nm": 55}, "permittivity_at_633_nm": {"ε1": 0.59, "ε2": 17}, "interband_ε2": {"0.5 eV": 31, "0.75 eV": 29, "1 eV": 27, "1.25 eV": 25, "1.5 eV": 22, "2 eV": 16, "3 eV": 15, "5 eV": 11}, "colour_CIELAB": {"L*": 76, "a*": 2, "b*": 3, "C*": 3}, "sunlight_absorbed_by_an_opaque_piece_percent": 45, "daylight_through_a_10_nm_film_percent": 27, "width_of_hyperbolic_range_eV": 0.0, "absorption_of_a_small_sphere_in_water_um2_per_um3": {"400 to 700 nm": 14, "700 to 1350 nm": 4.8}, "mean_interband_ε2_from_800_to_2500_nm": 27}, "structure": {"cell": {"a": 4.122, "b": 6.535, "c": 8.368}, "sites": [["Sc", "4i", 0, 0, 0.2848], ["Al", "2b", 0, 0.5, 0.5], ["Sn", "4g", 0, 0.2817, 0]], "relaxed_in": "r²SCAN", "starting_structure": "a guess, made by putting other elements into a structure that a learned potential had relaxed, and scaling its cell"}, "ground_state": {"method": "r²SCAN", "program": "dft", "energy_above_hull_meV_per_atom": 136, "magnetic_order": "none"}, "notes_on_the_results": {"notes": ["The free electrons' plasma energy is 4.41 eV (4.4 along a, 5.6 along b and 2.8 along c). The plasmon is given for light polarised along b, where the crystal conducts best. With the transitions between bands, the lowest plasmon lies at 13.96 eV, where that polarisation's ε₁ rises through zero and ε₂, with the free electrons' part, is 0.12.", "For light polarised along b, the ε₂ of the transitions between bands is already over 1 at 0.3 eV, the lowest energy that is looked at, so no onset is given. A clear window, in which it stays under 1 just above the plasmon, is looked for only where the plasmon lies under 5 eV.", "At 633 nm, by axis, ε is 0.96 + 18i along a, −11 + 16i along b and 11 + 17i along c. Depending on the polarisation, it reflects 51% along a, 66% along b and 46% along c, a contrast of 20 points.", "The absorption of a small sphere of it in water has no strong, clear peak between 0.5 and 5 eV, but rises to 46 μm² per μm³ by 5 eV. The sphere's plasmon needs ε₁ near −3.5 and a small ε₂.", "From 0.57 eV to 3.78 eV, ε₁ is negative for one polarisation and positive for another, and that is the widest of several such stretches. But to count as hyperbolic it has to be larger in size than ε₂ in both, and no such range is 0.05 eV wide. Within that stretch it comes nearest at 1.56 eV, where ε is 4.0 + 22i along a, −20 + 28i along b and 13 + 18i along c."]}, "run_times": {"this_property": ["r²SCAN single point with independent-particle optics (5 atoms, 576 k-points, 288-point k-mesh for the optics, 71 bands, k·p interpolation between the k-points): 39 s on 4 vCPUs (AMD EPYC)."]}}